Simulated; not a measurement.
{"formula": "Na5Cu3HAs4O16", "space_group": "P-1", "property": "electric field gradients and quadrupole couplings", "method": {"name": "r²SCAN+U (U = 3 eV on Cu)", "program": "dft", "known_error": "In our tests on 74 crystals, none a known magnet or with a U, 83 quadrupole couplings lay typically 10% from the measured ones, but small ones can be far off, and in four salts with nearly degenerate d orbitals Fe's Mössbauer splittings were mostly 1.6 to 3 times too large."}, "notes": ["The gradients are for atoms at rest. Vzz is the tensor's principal value of largest size. A coupling is the size of eQVzz/h, for the isotope's tabulated quadrupole moment Q (Stone, IAEA, INDC(NDS)-0833, 2021). A site's number counts its element's sites in the structure's order.", "The gradients are those of the magnetic state, whose order, uneven filling of the orbitals or slight distortion can give a site a gradient or an asymmetry that the structure's symmetry forbids. Where it makes a site's atoms differ, the largest is given. An NQR line leaves out the hyperfine field of that order, which would split it.", "Our tests had no ²H. Where water or a CH₃, NH₃ or NH₄ group turns, a measured coupling is an average, and can be far smaller.", "The remaining notes are on the crystal's structure and ground state.", "In our tests on ten oxides and oxychlorides of divalent Cu, the gap in r²SCAN with a U missed measured ones by 0.4 eV on average, and was from 1.0 too narrow to 0.4 too wide.", "r²SCAN+U can choose the wrong magnetic order, or give one to a crystal that really has none."], "caution": "Some of these results are doubtful; see the notes after them.", "values": {"sites": {"Na1": {"Vzz_1e21_V_per_m2": 1.9, "asymmetry": 0.77, "isotope": "23Na", "quadrupole_coupling_size_MHz": 4.78, "highest_NQR_line_MHz": 2.61}, "Na2": {"Vzz_1e21_V_per_m2": 0.99, "asymmetry": 0.31, "isotope": "23Na", "quadrupole_coupling_size_MHz": 2.49, "highest_NQR_line_MHz": 1.26}, "Na3": {"Vzz_1e21_V_per_m2": 0.98, "asymmetry": 0.77, "isotope": "23Na", "quadrupole_coupling_size_MHz": 2.46, "highest_NQR_line_MHz": 1.34}, "Cu1": {"Vzz_1e21_V_per_m2": -12.6, "asymmetry": 0.08, "Vzz_axis": "at 89° to its shortest bond (to O)", "isotope": "63Cu", "quadrupole_coupling_size_MHz": 67.2, "highest_NQR_line_MHz": 33.7}, "Cu2": {"Vzz_1e21_V_per_m2": -19.2, "asymmetry": 0.13, "Vzz_axis": "at 82° to its shortest bond (to O)", "isotope": "63Cu", "quadrupole_coupling_size_MHz": 102, "highest_NQR_line_MHz": 51.3}, "H": {"Vzz_1e21_V_per_m2": 0.51, "asymmetry": 0.3, "isotope": "2H", "quadrupole_coupling_size_MHz": 0.035, "highest_NQR_line_MHz": 0.029}, "As1": {"Vzz_1e21_V_per_m2": -4.99, "asymmetry": 0.94, "isotope": "75As", "quadrupole_coupling_size_MHz": 37.5, "highest_NQR_line_MHz": 21.4}, "As2": {"Vzz_1e21_V_per_m2": -5.83, "asymmetry": 0.51, "isotope": "75As", "quadrupole_coupling_size_MHz": 43.9, "highest_NQR_line_MHz": 22.9}, "O1": {"Vzz_1e21_V_per_m2": 12.8, "asymmetry": 0.39, "isotope": "17O", "quadrupole_coupling_size_MHz": 7.91, "highest_NQR_line_MHz": 2.31}, "O2": {"Vzz_1e21_V_per_m2": 11.8, "asymmetry": 0.57, "isotope": "17O", "quadrupole_coupling_size_MHz": 7.3, "highest_NQR_line_MHz": 2.07}, "O3": {"Vzz_1e21_V_per_m2": 13.1, "asymmetry": 0.09, "isotope": "17O", "quadrupole_coupling_size_MHz": 8.08, "highest_NQR_line_MHz": 2.42}, "O4": {"Vzz_1e21_V_per_m2": 12.3, "asymmetry": 0.37, "isotope": "17O", "quadrupole_coupling_size_MHz": 7.62, "highest_NQR_line_MHz": 2.23}, "O5": {"Vzz_1e21_V_per_m2": 11.4, "asymmetry": 0.95, "isotope": "17O", "quadrupole_coupling_size_MHz": 7.04, "highest_NQR_line_MHz": 1.88}, "O6": {"Vzz_1e21_V_per_m2": 12.2, "asymmetry": 0.33, "isotope": "17O", "quadrupole_coupling_size_MHz": 7.52, "highest_NQR_line_MHz": 2.21}, "O7": {"Vzz_1e21_V_per_m2": 11.8, "asymmetry": 0.46, "isotope": "17O", "quadrupole_coupling_size_MHz": 7.28, "highest_NQR_line_MHz": 2.1}, "O8": {"Vzz_1e21_V_per_m2": 14.1, "asymmetry": 0.14, "isotope": "17O", "quadrupole_coupling_size_MHz": 8.73, "highest_NQR_line_MHz": 2.61}}}, "structure": {"cell": {"a": 5.277, "b": 8.518, "c": 9.288, "alpha": 63.7, "beta": 89.7, "gamma": 74.74}, "sites": [["Na", "1a", 0, 0, 0], ["Na", "2i", 0.2977, 0.4503, 0.2652], ["Na", "2i", 0.3425, 0.3557, 0.6378], ["Cu", "1f", 0.5, 0, 0.5], ["Cu", "2i", 0.1718, 0.7469, 0.7939], ["H", "1d", 0.5, 0, 0], ["As", "2i", 0.067, 0.8221, 0.4242], ["As", "2i", 0.2574, 0.3097, 0.9776], ["O", "2i", 0.0292, 0.0075, 0.2452], ["O", "2i", 0.0722, 0.6635, 0.0118], ["O", "2i", 0.215, 0.6344, 0.4051], ["O", "2i", 0.2259, 0.2009, 0.5028], ["O", "2i", 0.2618, 0.8384, 0.5632], ["O", "2i", 0.2828, 0.499, 0.8103], ["O", "2i", 0.3565, 0.1478, 0.9099], ["O", "2i", 0.4244, 0.253, 0.1527]], "relaxed_in": "r²SCAN+U (U = 3 eV on Cu)", "starting_structure": "a calculated one from the Materials Project"}, "ground_state": {"method": "r²SCAN+U", "program": "dft", "energy_above_hull_meV_per_atom": 0, "magnetic_order": "antiferromagnetic"}, "notes_on_the_results": {"notes": ["By Löwdin's projections, Cu1's d orbitals hold 9.25 electrons, and dxy + dx²−y² − (dxz + dyz)/2 − dz² is −0.66, with z along the axis of Vzz; Cu2's d orbitals hold 9.24 electrons, and dxy + dx²−y² − (dxz + dyz)/2 − dz² is −0.69, with z along the axis of Vzz. These counts move charge from anions to cations, so they compare only between sites with like neighbours, and to about 0.03 electron. A positive imbalance makes Vzz more positive, but uneven p orbitals, which aren't counted, often outweigh it.", "Where the asymmetry is near 1, Vzz's sign and axis say little.", "The remaining notes are on the crystal's structure and ground state.", "The electrons with a U may settle in several states, and this is the lowest that a search found in this cell."]}, "run_times": {"this_property": ["r²SCAN+U single point with electric field gradients (58 atoms, 60 k-points, spin-polarised): 2.4 min on 16 vCPUs (Intel Xeon).", "r²SCAN+U single point (58 atoms, 60 k-points, spin-polarised): 4.1 min on 16 vCPUs (Intel Xeon).", "Together these used 1.7 vCPU-hours."]}}